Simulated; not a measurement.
{"formula": "K3GdF6", "space_group": "P2_1/c", "property": "the electronic and static permittivities, Born charges and optical vibrations at Γ", "method": {"name": "the dielectric response, starting from the crystal as relaxed in revPBE+D3", "program": "our DFT code", "run_in": "revPBE+D3", "as_run": ["Our DFT code calculated the response to a field and the vibrations at Γ by perturbation theory in revPBE+D3, for the relaxed crystal, in its magnetic order."], "by_quantity": ["birefringence: revPBE+D3, of the electrons alone, at long wavelengths; in size", "refractive index: revPBE+D3, of the electrons alone, at long wavelengths"], "in_general": "Perturbation theory gives the electronic permittivity and, except in most magnets, the Born charges. Where it can't take the ground state's functional, another stands in. Harmonic vibrations give the ions' part. Against measurements, r²SCAN's electronic permittivity was typically 5% off (HSE06's 2%), at worst 31% high or 66% low, and the top frequency 3%. Across 120 crystals, r²SCAN's static permittivity was typically 4% off below 20, and 21% above. Our DFT code gives the electrons' response and force constants. A repeat uses VASP. Our own scripts take slopes where runs give only forces or Berry phases, impose symmetry and sum rules, find the modes, and apply Gonze and Lee's formulas."}, "notes": ["Our DFT code calculated the response to a field and the vibrations at Γ by perturbation theory in revPBE+D3, for the relaxed crystal, in its magnetic order."], "caution": "Some of these results are doubtful; see the notes after them.", "values": {"electronic_permittivity": 1.99, "static_permittivity": null, "refractive_index": 1.41, "birefringence": 0.008, "lowest_optical_vibration_at_Γ_in_cm⁻¹": 31, "highest_vibration_at_Γ_without_the_longitudinal_shift_in_cm⁻¹": 439, "highest_vibration_at_Γ_with_the_longitudinal_shift_in_cm⁻¹": 439}, "structure": {"cell": {"a": 6.442, "b": 6.698, "c": 11.144, "beta": 124.37}, "sites": [["K", "2a", 0, 0, 0], ["K", "4e", 0.2283, 0.0523, 0.7449], ["Gd", "2d", 0.5, 0, 0.5], ["F", "4e", 0.1654, 0.1781, 0.4473], ["F", "4e", 0.2556, 0.727, 0.4252], ["F", "4e", 0.3954, 0.0627, 0.2746]], "relaxed_in": "revPBE+D3", "starting_structure": "a calculated one from the Materials Project"}, "notes_on_the_results": {"notes": ["Electronic permittivity ε∞, with the ions held: 1.99 along b, and from 1.98 to 2.00 in the plane of a and c, with a mean of 1.99. Well below the gap and above the vibrations, the mean gives a refractive index of 1.410, and the birefringence is 0.008.", "Born charges in e, as means over directions: K1 +1.21, K2 +1.16, Gd +3.39, F1 −1.16 (principal values −1.72, −0.90 and −0.86), F2 −1.16 (principal values −1.75, −0.88 and −0.84), F3 −1.15 (principal values −1.69, −0.95 and −0.81).", "The static permittivity is too unsure to count as a result. It rests on a polar vibration so soft, at 33 cm⁻¹, that a small error in the forces would change it by more than a fifth. As calculated, the static permittivity would be 8.14 along b, and from 7.31 to 20.5 in the plane of a and c, with a mean of 12.0. The lowest vibration that adds 0.1 or more is at 31 cm⁻¹ (kinetic energy 45% F, 41% Gd and 15% K). The polar vibrations' mean frequency, weighted by what each adds and taken over inverse squares, is only roughly 44 cm⁻¹.", "Optical vibrations at Γ, without the longitudinal shift, run from 31 to 439 cm⁻¹, and number 57. The lowest one's kinetic energy is 45% F, 41% Gd and 15% K, and the highest one's 100% F. With the field that a long polar wave brings, the polar vibrations reach 415 cm⁻¹ at most, so the highest frequency is still the 439 of one that isn't polar."], "on_the_method": {"caveats": ["The static permittivity is too unsure to count as a result. It rests on a polar vibration so soft, at 33 cm⁻¹, that a small error in the forces would change it by more than a fifth."]}}, "run_times": {"this_calculation": ["Our DFT code, revPBE+D3 DFPT Γ-point phonons, permittivity and Born charges with their ground state (20 atoms, 24 k-points, spin-polarised): 11 min on 16 vCPUs (Intel Xeon)."]}}